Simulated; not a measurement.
{"formula": "Y5NiCu4", "space_group": "P4/mmm", "property": "optical response and colour of a metal", "method": {"name": "r²SCAN", "program": "dft", "known_error": "In our tests on 21 metals, its reflectance near 633 nm missed the measured one by 4 percentage points in the median, but by 19 to 28 in copper, TiN and AuAl₂, and in an earlier test by 38 in VN."}, "notes": ["The spectrum is that of independent particles, without local fields or spin–orbit coupling. The free electrons' damping isn't calculated, but taken as 0.1 eV. The transitions between bands are smeared by 0.1 eV, and their lifetimes, which would smooth peaks and dips, are left out.", "A reflectance is a flat surface's at normal incidence, and the colour is that of its mirror reflection in daylight. They and ε are means over polarisations. The film is free-standing and has that mean ε, and the sunlight is AM1.5G. The sphere is far smaller than the wavelength, and a value for a range is a mean over photon energy.", "r²SCAN puts the filled d bands of Cu too high, so any transitions from them begin too low, in a true metal by some tenths of an eV.", "The lowest plasmon is taken as the first energy at which ε₁ rises through zero with an ε₂ under 2, or under 5 if that zero is sharp. The strongest peak of energy loss can lie far higher. Over 8 eV ε₁ often grazes zero, so the plasmon can be many eV wide, and another zero could have counted. Its energy hasn't been tested against measurement."], "structure": {"cell": {"a": 3.439, "c": 17.271}, "sites": [["Y", "1a", 0, 0, 0], ["Y", "2g", 0, 0, 0.2019], ["Y", "2g", 0, 0, 0.4044], ["Ni", "1d", 0.5, 0.5, 0.5], ["Cu", "2h", 0.5, 0.5, 0.1002], ["Cu", "2h", 0.5, 0.5, 0.303]], "relaxed_in": "r²SCAN", "starting_structure": "a calculated one from the Alexandria database"}, "values": {"unscreened_plasma_energy_of_free_electrons_eV": 4.83, "least_unscreened_plasma_energy_over_polarisations_eV": 4.12, "polarisation_of_plasmon_and_onset": "across c", "lowest_plasmon_eV": 12.18, "interband_onset_eV": null, "reflectance_percent": {"450 nm": 35, "550 nm": 39, "633 nm": 48, "650 nm": 51}, "permittivity_at_633_nm": {"ε1": -3.0, "ε2": 6.7}, "interband_ε2": {"0.5 eV": 57, "0.75 eV": 44, "1 eV": 25, "1.25 eV": 14, "1.5 eV": 7.4, "2 eV": 6.5, "3 eV": 6.8, "5 eV": 9.2}, "plasmonic_quality_−ε1/ε2_at_633_nm": 0.45, "colour_CIELAB": {"L*": 69, "a*": 4, "b*": 6, "C*": 7}, "sunlight_absorbed_by_an_opaque_piece_percent": 39, "daylight_through_a_10_nm_film_percent": 49, "width_of_hyperbolic_range_eV": 0.0, "absorption_of_a_small_sphere_in_water_um2_per_um3": {"400 to 700 nm": 29, "700 to 1350 nm": 7.0}, "mean_interband_ε2_from_800_to_2500_nm": 27}, "ground_state": {"method": "r²SCAN", "program": "dft", "energy_above_hull_meV_per_atom": 36, "magnetic_order": "none"}, "notes_on_the_results": {"notes": ["The free electrons' plasma energy is 4.83 eV (5.2 across c and 4.1 along c). The plasmon is given for light polarised across c, where the crystal conducts best. That polarisation's ε₁ first rises through zero at 2.22 eV, but with an ε₂ of 7.7 that is too damped to count as a plasmon. The lowest zero that is sharp, or has little loss, is the plasmon at 12.18 eV.", "Up to 8 eV, the mean ε₂ of the transitions between bands has a local peak of 11 at 4.3 eV. For light polarised across c, the ε₂ of the transitions between bands is already over 1 at 0.3 eV, the lowest energy that is looked at, so no onset is given. A clear window, in which it stays under 1 just above the plasmon, is looked for only where the plasmon lies under 5 eV.", "At 633 nm, depending on the polarisation, it reflects 46% across c and 51% along c, a contrast of 6 points by the unrounded values.", "Between 0.5 and 5 eV, a small sphere of it in water absorbs with its most prominent peak at 1.91 eV, where its cross-section for each volume is 31 μm² per μm³ and ε is −3.3 + 6.4i for the polarisation that absorbs most. By 5 eV that cross-section has risen further, to 57. The sphere's plasmon needs ε₁ near −3.5 and a small ε₂.", "From 2.23 eV to 2.42 eV, ε₁ is negative for one polarisation and positive for another. But to count as hyperbolic it has to be larger in size than ε₂ in both, and no such range is 0.05 eV wide. Within that stretch it comes nearest at 2.32 eV, where ε is 0.21 + 8.2i across c and −0.69 + 6.8i along c."]}, "run_times": {"this_property": ["r²SCAN single point with independent-particle optics (10 atoms, 324 k-points, 162-point k-mesh for the optics, 167 bands, k·p interpolation between the k-points): 2.0 min on 4 vCPUs (Intel Xeon)."]}}